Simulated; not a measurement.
{"formula": "C22H14O3", "space_group": "P-1", "property": "refractive index and optical absorption", "method": {"name": "r²SCAN+rVV10 by independent particles, moved to HSE06's gap, without excitons, local fields, phonons or spin–orbit coupling", "program": "dft", "known_error": "In our tests on three crystals of molecules or rare-gas atoms the refractive index was 6 to 9% too high, partly because their relaxed cells are denser than the measured ones."}, "notes": ["Local fields, which are strong in a molecule or a molecular ion, would lower the index most along its bonds, and can halve the birefringence, though they hardly changed a carbonate's.", "The onsets rest on HSE06's gap, which is too narrow in such crystals, and leave out excitons, which lower a real edge and so take back much of that error, or reverse it. In our two tests, that gap lay 0.3 and 0.4 eV above the measured edge of absorption.", "Coordinates of k are in the reciprocal axes of the conventional cell.", "The remaining notes are on the crystal's structure and ground state.", "In a crystal of molecules, the gap in r²SCAN+rVV10 was typically 35 to 45% narrower than by G₀W₀ in our tests."], "structure": {"cell": {"a": 9.523, "b": 9.987, "c": 9.97, "alpha": 62, "beta": 78.69, "gamma": 65.74}, "sites": [["C", "2i", 0.0006, 0.1851, 0.3038], ["C", "2i", 0.0526, 0.4185, 0.2869], ["C", "2i", 0.0551, 0.0246, 0.3279], ["C", "2i", 0.1034, 0.4664, 0.7736], ["C", "2i", 0.0946, 0.2475, 0.3308], ["C", "2i", 0.1254, 0.3538, 0.9262], ["C", "2i", 0.134, 0.6484, 0.2353], ["C", "2i", 0.1613, 0.4706, 0.2944], ["C", "2i", 0.1854, 0.8892, 0.0276], ["C", "2i", 0.2064, 0.7241, 0.0879], ["C", "2i", 0.2045, 0.9215, 0.3819], ["C", "2i", 0.2305, 0.4728, 0.6767], ["C", "2i", 0.2435, 0.1405, 0.3862], ["C", "2i", 0.2471, 0.9636, 0.8869], ["C", "2i", 0.2737, 0.25, 0.9813], ["C", "2i", 0.2909, 0.6352, 0.0049], ["C", "2i", 0.2993, 0.9779, 0.413], ["C", "2i", 0.3087, 0.3576, 0.3649], ["C", "2i", 0.3321, 0.8736, 0.8059], ["C", "2i", 0.354, 0.7094, 0.8648], ["C", "2i", 0.3782, 0.368, 0.7319], ["C", "2i", 0.4, 0.2572, 0.8845], ["H", "2i", -0.0176, 0.9771, 0.3066], ["H", "2i", 0.027, 0.3485, 1.0017], ["H", "2i", 0.1149, 0.7344, 0.7386], ["H", "2i", 0.1198, 0.9574, 0.0921], ["H", "2i", 0.2124, 0.5582, 0.5577], ["H", "2i", 0.2291, 0.0916, 0.8398], ["H", "2i", 0.2471, 0.7957, 0.3997], ["H", "2i", 0.2901, 0.162, 0.0997], ["H", "2i", 0.3062, 0.5081, 0.0484], ["H", "2i", 0.3807, 0.9319, 0.6962], ["H", "2i", 0.4177, 0.6403, 0.8004], ["H", "2i", 0.4153, 0.8986, 0.4551], ["H", "2i", 0.4756, 0.3743, 0.6553], ["H", "2i", 0.5153, 0.1759, 0.9278], ["O", "2i", 0.0533, 0.7239, 0.3071], ["O", "2i", 0.3421, 0.1942, 0.4114], ["O", "2i", 0.4049, 0.3944, 0.3888]], "relaxed_in": "r²SCAN+rVV10", "starting_structure": "a measured one from the Crystallography Open Database"}, "values": {"refractive_index_at_long_wavelengths": 1.85, "electronic_permittivity": 3.42, "refractive_index_at_589_nm": 1.93, "refractive_index_at_589_nm_by_polarisation": {"at 12° from c": 1.81, "at 39° from a": 1.92, "at 23° from b": 2.04}, "birefringence_at_long_wavelengths": 0.181, "birefringence_at_589_nm": 0.231, "abbe_number": 14, "onset_of_direct_absorption_at_1_per_μm_eV": 3.77, "onset_above_band_gap_eV": 0.03, "onset_of_direct_absorption_at_10_per_μm_eV": 3.77, "direct_absorption_at_589_nm_per_μm": 0, "efficiency_of_an_ideal_solar_cell_0.5_μm_thick_by_direct_absorption_percent": 0.3}, "ground_state": {"method": "r²SCAN+rVV10", "program": "dft", "energy_above_hull_meV_per_atom": 217, "magnetic_order": "none"}, "notes_on_the_results": {"notes": ["Every transition is moved up by 0.77 eV, which makes the least direct gap 3.77 eV, as in HSE06. The band gap in HSE06 is 3.74 eV, and without phonons nothing is absorbed between the two.", "The transition across r²SCAN+rVV10's least direct gap, at the zone-boundary point k = (0.5, 0, 0), is allowed: its Kane energy 2|p|²/m is 1.21 eV, as a mean over polarisations.", "Some polarisation reaches 1 per μm at 3.77 eV, and at 3.95 eV all of them do, a spread of 0.18 eV. The first polarisation lies at 18° from b and the last at 32° from c, 85° apart.", "Up to 11 eV, the mean ε₂, smoothed by 0.1 eV, has peaks of 3.0 at 4.8 eV, 6.5 at 6.0 eV, 1.0 at 7.5 eV and 0.88 at 8.5 eV.", "The remaining notes are on the crystal's structure and ground state.", "Its volume ends 6% smaller than in the measured structure from which it began. The calculation leaves out thermal and zero-point expansion."]}, "run_times": {"this_property": ["HSE06 single point with band energies (78 atoms, 12 k-points, bands at 9 k-points): 67 s on 32 vCPUs (Intel Xeon).", "r²SCAN+rVV10 single point with independent-particle optics (78 atoms, 3×3×3 k-mesh, 306 bands, k·p interpolation between the k-points): 87 s on 16 vCPUs (Intel Xeon).", "r²SCAN+rVV10 single point with independent-particle optics (78 atoms, 3×3×3 k-mesh, 1 k-point for the optics, 109 empty bands): 94 s on 16 vCPUs (Intel Xeon).", "Together these used 84 vCPU-minutes."]}}